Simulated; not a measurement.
{"formula": "Ag2TaSbO6", "space_group": "Fm-3m", "property": "refractive index and optical absorption", "method": {"name": "r²SCAN by independent particles, moved to HSE06's gap, without excitons, local fields, phonons or spin–orbit coupling", "program": "dft", "known_error": "In our tests on 54 crystals with direct gaps over 1.2 eV, it missed the refractive index measured below the gap by 3% on average, while Abbe numbers were about a quarter too high, and absorption near the edge was often only half the measured."}, "notes": ["If p, d or f levels of Sb form a band edge, spin–orbit coupling mixes them, which can brighten a weak or forbidden transition, though not one that parity forbids.", "The onsets share the error of HSE06's gap. In our tests on 25 oxides of early transition metals to which it gave 2 to 4 eV, HSE06 missed the measured gap, mostly an edge of absorption, by 0.4 eV on average, and was usually too wide.", "The remaining notes are on the crystal's structure and ground state.", "r²SCAN puts Cu's and Ag's filled d levels too high, so such a compound's gap is typically 0.8 to 1.5 eV too narrow, and can close."], "structure": {"cell": {"a": 7.876}, "sites": [["Ag", "8c", 0.25, 0.25, 0.25], ["Ta", "4a", 0, 0, 0], ["Sb", "4b", 0.5, 0.5, 0.5], ["O", "24e", 0.2506, 0, 0]], "relaxed_in": "r²SCAN", "starting_structure": "a calculated one from the Alexandria database"}, "values": {"refractive_index_at_long_wavelengths": 2.12, "electronic_permittivity": 4.51, "refractive_index_at_589_nm": 2.18, "abbe_number": 30, "onset_of_direct_absorption_at_1_per_μm_eV": 4.69, "onset_above_band_gap_eV": 1.22, "onset_of_direct_absorption_at_10_per_μm_eV": 4.95, "direct_absorption_at_589_nm_per_μm": 0, "efficiency_of_an_ideal_solar_cell_0.5_μm_thick_by_direct_absorption_percent": 0.0}, "ground_state": {"method": "r²SCAN", "program": "dft", "energy_above_hull_meV_per_atom": 52, "magnetic_order": "none"}, "notes_on_the_results": {"notes": ["Every transition is moved up by 1.07 eV, which makes the least direct gap 3.85 eV, as in HSE06. The band gap in HSE06 is 3.48 eV, and without phonons nothing is absorbed between the two.", "The transition across r²SCAN's least direct gap, at Γ, is forbidden or nearly so: its Kane energy 2|p|²/m is under 0.01 eV. The first transition at that point whose mean Kane energy is 1 eV or more lies 1.22 eV higher.", "Direct absorption that is under 1 per μm, but can still matter in a thick piece, begins at the least direct gap of 3.85 eV.", "Up to 11 eV, the mean ε₂, smoothed by 0.1 eV, has peaks of 4.5 at 6.4 eV and 6.1 at 7.3 eV."]}, "run_times": {"this_property": ["HSE06 single point with band energies (10 atoms, 4×4×4 k-mesh, bands at 1 k-point): 11 s on 16 vCPUs (AMD EPYC).", "r²SCAN single point with independent-particle optics (10 atoms, 5×5×5 k-mesh, 85 bands, k·p interpolation between the k-points): 27 s on 4 vCPUs (AMD EPYC).", "r²SCAN single point with independent-particle optics (10 atoms, 5×5×5 k-mesh, 1 k-point for the optics, 21 empty bands): 5 s on 4 vCPUs (AMD EPYC).", "Together these used 5.1 vCPU-minutes."]}}